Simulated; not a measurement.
{"formula": "C11H4F3NS", "space_group": "P-1", "property": "effective masses", "method": {"name": "r²SCAN+rVV10 without spin–orbit coupling or phonons, as the bare bands' conductivity masses, averaged over each edge's carriers at 300 K", "program": "The DFT code and BoltzTraP2 26.3.1"}, "notes": ["A carrier's mass is the harmonic mean over directions.", "The distance to the next band is the least at one k-point, among the states within 0.1 eV of the edge.", "Values are capped at 50 mₑ. A heavier mass is only rough, and the interpolation's noise can make it far too light.", "Coordinates of k are in the reciprocal axes of the conventional cell.", "The remaining notes are on the crystal's structure and ground state.", "In a crystal of molecules, the gap in r²SCAN+rVV10 was typically 35 to 45% narrower than by G₀W₀ in our tests."], "values": {"electron_mass_mₑ": 9.7, "electron_masses_by_direction_mₑ": {"at 19° from [011]": 5.5, "at 6° from a": 8.8, "at 17° from [01−1]": "over 50"}, "electron_density_of_states_mass_mₑ": 11, "effective_density_of_conduction_states_at_300_K_per_cm3": 9.2e+20, "conduction_bottom_at": "near k = (0.02, 0.28, −0.56)", "distance_to_the_next_conduction_band_eV": 0.01, "hole_mass_mₑ": 4.9, "hole_masses_by_direction_mₑ": {"at 25° from the normal to the bc plane": 3.2, "along [1−1−1]": 4.7, "at 9° from [01−1]": 12}, "hole_density_of_states_mass_mₑ": 4.6, "effective_density_of_valence_states_at_300_K_per_cm3": 2.5e+20, "valence_top_at": "zone-boundary point k = (0.5, −0.5, 0.5)", "distance_to_the_next_valence_band_eV": 0.06}, "structure": {"cell": {"a": 7.099, "b": 7.868, "c": 9.125, "alpha": 101.14, "beta": 97.84, "gamma": 114.17}, "sites": [["C", "2i", 0.1801, 0.1323, 0.2484], ["C", "2i", 0.1923, 0.2098, 0.4013], ["C", "2i", 0.2099, 0.2455, 0.1449], ["C", "2i", 0.2358, 0.4704, 0.7405], ["C", "2i", 0.2335, 0.404, 0.4517], ["C", "2i", 0.2508, 0.5168, 0.6017], ["C", "2i", 0.2501, 0.4385, 0.1921], ["C", "2i", 0.2605, 0.5151, 0.3451], ["C", "2i", 0.2811, 0.7641, 0.8669], ["C", "2i", 0.2874, 0.7077, 0.6041], ["C", "2i", 0.3034, 0.8341, 0.7396], ["H", "2i", 0.147, -0.0182, 0.2088], ["H", "2i", 0.1708, 0.122, 0.4813], ["H", "2i", 0.2012, 0.1827, 0.026], ["H", "2i", 0.2703, 0.5245, 0.1106], ["N", "2i", 0.2494, 0.5876, 0.8686], ["S", "2i", 0.3054, 0.7532, 0.4276], ["F", "2i", 0.2042, 0.2928, 0.7471], ["F", "2i", 0.2907, 0.8799, 0.9985], ["F", "2i", 0.3368, 0.0157, 0.7469]], "relaxed_in": "r²SCAN+rVV10", "starting_structure": "a measured one from the Crystallography Open Database"}, "ground_state": {"method": "r²SCAN+rVV10", "program": "dft", "energy_above_hull_meV_per_atom": 290, "magnetic_order": "none"}, "notes_on_the_results": {"notes": ["Electrons, whose edge lies at a point near k = (0.02, 0.28, −0.56): 5.49 mₑ at 19° from [011], 8.75 at 6° from a and 75 at 17° from [01−1], with a harmonic mean of 9.69. Their density-of-states mass, with all bands and valleys, is 11.0 mₑ. At the edge's own wavevector, the next band lies 0.15 eV higher. Among the states within 0.1 eV of the edge, that vertical distance falls to about 0.01 eV."], "on_the_method": {"known_error": "We have no test on crystals of molecules or on bands as narrow as its electrons' and holes', whose masses depend strongly on the functional, and whose real carriers often hop as small polarons."}}, "run_times": {"this_property": ["r²SCAN+rVV10 single point with band energies, 6 runs (40 atoms, 36 k-points): from 12 s (bands at 1 k-point) to 35 s (bands at 320 k-points) on 16 vCPUs, summing to 2.1 min.", "BoltzTraP2, band interpolation and Boltzmann transport (40 atoms, 8 bands, 421 irreducible k-points): 5 s on 4 vCPUs (AMD EPYC).", "Together these used 35 vCPU-minutes."]}}